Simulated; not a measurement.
{"formula": "VW6Mo5", "space_group": "Immm", "property": "optical response and colour of a metal", "method": {"name": "r²SCAN", "program": "dft", "known_error": "In our tests on 21 metals, its reflectance near 633 nm missed the measured one by 4 percentage points in the median, but by 19 to 28 in copper, TiN and AuAl₂, and in an earlier test by 38 in VN."}, "notes": ["The spectrum is that of independent particles, without local fields or spin–orbit coupling. The free electrons' damping isn't calculated, but taken as 0.1 eV. The transitions between bands are smeared by 0.1 eV, and their lifetimes, which would smooth peaks and dips, are left out.", "A reflectance is a flat surface's at normal incidence, and the colour is that of its mirror reflection in daylight. They and ε are means over polarisations. The film is free-standing and has that mean ε, and the sunlight is AM1.5G. The sphere is far smaller than the wavelength, and a value for a range is a mean over photon energy.", "The lowest plasmon is taken as the first energy at which ε₁ rises through zero with an ε₂ under 2, or under 5 if that zero is sharp. The strongest peak of energy loss can lie far higher. Over 8 eV ε₁ often grazes zero, so the plasmon can be many eV wide, and another zero could have counted. Its energy hasn't been tested against measurement."], "values": {"unscreened_plasma_energy_of_free_electrons_eV": 6.54, "least_unscreened_plasma_energy_over_polarisations_eV": 6.23, "polarisation_of_plasmon_and_onset": "none, as they are those of the mean ε", "lowest_plasmon_eV": 12.47, "interband_onset_eV": null, "reflectance_percent": {"450 nm": 55, "550 nm": 55, "633 nm": 56, "650 nm": 57}, "permittivity_at_633_nm": {"ε1": 0.99, "ε2": 25}, "interband_ε2": {"0.5 eV": 29, "0.75 eV": 28, "1 eV": 30, "1.25 eV": 31, "1.5 eV": 32, "2 eV": 24, "3 eV": 24, "5 eV": 24}, "colour_CIELAB": {"L*": 79, "a*": 1, "b*": 0, "C*": 1}, "sunlight_absorbed_by_an_opaque_piece_percent": 36, "daylight_through_a_10_nm_film_percent": 18, "width_of_hyperbolic_range_eV": 0.0, "absorption_of_a_small_sphere_in_water_um2_per_um3": {"400 to 700 nm": 10, "700 to 1350 nm": 4.3}, "mean_interband_ε2_from_800_to_2500_nm": 30}, "structure": {"cell": {"a": 4.45, "b": 6.285, "c": 13.346}, "sites": [["V", "2a", 0, 0, 0], ["W", "4h", 0, 0.2525, 0.5], ["W", "8l", 0, 0.2487, 0.1657], ["Mo", "2d", 0.5, 0, 0.5], ["Mo", "4i", 0, 0, 0.3334], ["Mo", "4j", 0.5, 0, 0.1659]], "relaxed_in": "r²SCAN", "starting_structure": "a calculated one from the Alexandria database"}, "ground_state": {"method": "r²SCAN", "program": "dft", "energy_above_hull_meV_per_atom": 7, "magnetic_order": "none"}, "notes_on_the_results": {"notes": ["The free electrons' plasma energy is 6.54 eV (6.7 along a, 6.6 along b and 6.2 along c). The mean ε₁ first rises through zero at 1.90 eV, but with an ε₂ of 25 that is too damped to count as a plasmon. The lowest zero that is sharp, or has little loss, is the plasmon at 12.47 eV.", "Up to 8 eV, the mean ε₂ of the transitions between bands has a local peak of 26 at 4.8 eV. It is already over 1 at 0.3 eV, the lowest energy that is looked at, so no onset is given. A clear window, in which it stays under 1 just above the plasmon, is looked for only where the plasmon lies under 5 eV.", "At 633 nm, by axis, ε is 1.7 + 25i along a, −0.15 + 25i along b and 1.4 + 24i along c.", "The absorption of a small sphere of it in water has no strong, clear peak between 0.5 and 5 eV, but rises to 22 μm² per μm³ by 5 eV. The sphere's plasmon needs ε₁ near −3.5 and a small ε₂.", "From 1.87 eV to 1.96 eV, ε₁ is negative for one polarisation and positive for another, and that is the widest of several such stretches. But to count as hyperbolic it has to be larger in size than ε₂ in both, and no such range is 0.05 eV wide. Within that stretch it comes nearest at 1.90 eV, where ε is 0.82 + 25i along a, −1.0 + 26i along b and 0.12 + 24i along c."]}, "run_times": {"this_property": ["r²SCAN single point with independent-particle optics (12 atoms, 320 k-points, 160-point k-mesh for the optics, 201 bands, k·p interpolation between the k-points): 4.5 min on 4 vCPUs (AMD EPYC)."]}}